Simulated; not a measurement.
{"formula": "C16H18O4", "space_group": "P-1", "property": "orbital make-up of the electronic states", "method": {"name": "r²SCAN+rVV10, with Löwdin's projections of the states", "program": "our DFT code", "known_error": "In our tests on 61 crystals, our DFT code and VASP agreed within 0.05 eV on a centre and 1 point on a share nine times in ten, but another choice of orbitals often changes a share by 10 to 60% of itself, and typically moves a centre by 0.1 eV, or by 0.3 for an early metal's d and 0.7 for a metal's p."}, "notes": ["Our DFT code projects the states on free atoms' orbitals, made orthogonal by Löwdin's method, and our own script averages over energy, so counts and shares are approximate.", "A shell's centre is the mean energy of the middle 80% of its filled states, over all its element's atoms, and its marks are the means around their 10% and 90% points. Its count includes its share of the bonds, so a formally empty shell has one too.", "What a shell has below the lowest energy that is counted, as in the 2s bands of N, O and F, is left out, so its count can be short.", "Energies are from the valence-band top, and states are counted down to −12 eV. A shell may have gaps between its marks, so its centre is a mean and needn't be a level. Weight in a distant band can pull a mark far out, and the centre too.", "The shares of the highest filled and the lowest empty state are means over any states that are degenerate with them. Those within 0.3 eV can differ, since a flatter band nearby can outweigh that state.", "The rest of the states lies in shells that aren't named, such as most elements' outer s, or in no orbital, as between the atoms.", "The remaining notes are on the crystal's structure and ground state.", "In a crystal of molecules, the gap in r²SCAN+rVV10 was typically 35 to 45% narrower than by G₀W₀ in our tests."], "structure": {"cell": {"a": 6.629, "b": 8.529, "c": 11.268, "alpha": 101.67, "beta": 98.83, "gamma": 103.72}, "sites": [["C", "2i", -0.0009, 0.0911, 0.3506], ["C", "2i", 0.0553, 0.037, 0.2245], ["C", "2i", 0.0669, 0.7506, 0.1382], ["C", "2i", 0.0709, 0.1273, 0.8631], ["C", "2i", 0.1513, 0.7535, 0.2744], ["C", "2i", 0.1944, 0.2255, 0.4291], ["C", "2i", 0.2353, 0.3137, 0.24], ["C", "2i", 0.2615, 0.8134, 0.0888], ["C", "2i", 0.2916, 0.0494, 0.2648], ["C", "2i", 0.299, 0.604, 0.6949], ["C", "2i", 0.315, 0.9224, 0.3422], ["C", "2i", 0.344, 0.2376, 0.3373], ["C", "2i", 0.3701, 0.3882, 0.1574], ["C", "2i", 0.3786, 0.9958, 0.1498], ["C", "2i", 0.414, 0.5025, 0.7656], ["C", "2i", 0.4266, 0.6697, 0.6072], ["H", "2i", 0.0208, 0.3749, 0.9164], ["H", "2i", 0.0162, 0.7329, 0.3199], ["H", "2i", 0.11, 0.1095, 0.9561], ["H", "2i", 0.1565, 0.3427, 0.4612], ["H", "2i", 0.141, 0.5303, 0.6418], ["H", "2i", 0.1754, 0.4105, 0.2904], ["H", "2i", 0.2192, 0.177, 0.8351], ["H", "2i", 0.2234, 0.6524, 0.2795], ["H", "2i", 0.2565, 0.1868, 0.5105], ["H", "2i", 0.2802, 0.7084, 0.7632], ["H", "2i", 0.2925, 0.9593, 0.4362], ["H", "2i", 0.2878, 0.4618, 0.1091], ["H", "2i", 0.3176, 0.4547, 0.8274], ["H", "2i", 0.3546, 0.0654, 0.08], ["H", "2i", 0.3974, 0.2928, 0.0866], ["H", "2i", 0.432, 0.3957, 0.6996], ["H", "2i", 0.4763, 0.9105, 0.3497], ["H", "2i", 0.4512, 0.9925, 0.8273], ["O", "2i", 0.0528, 0.1762, 0.17], ["O", "2i", 0.1673, 0.9613, 0.6203], ["O", "2i", 0.3258, 0.7272, 0.0121], ["O", "2i", 0.3535, 0.6444, 0.4968]], "relaxed_in": "r²SCAN+rVV10", "starting_structure": "a measured one from the Crystallography Open Database"}, "values": {"filled_shells": {"C 2p": {"electrons_per_atom": 2.7, "centre_eV": -4.96, "lower_mark_eV": -9.0, "upper_mark_eV": -2.0}, "H 1s": {"electrons_per_atom": 0.7, "centre_eV": -5.08, "lower_mark_eV": -9.7, "upper_mark_eV": -2.3}, "O 2p": {"electrons_per_atom": 4.5, "centre_eV": -3.72, "lower_mark_eV": -7.3, "upper_mark_eV": -0.4}}, "shares_within_0.3_eV_of_the_valence_band_top_percent": {"O 2p": 56, "C 2p": 35, "H 1s": 6, "the rest": 4}, "shares_within_0.3_eV_of_the_conduction_band_bottom_percent": {"C 2p": 55, "O 2p": 30, "H 1s": 8, "the rest": 6}, "shares_of_the_highest_filled_state_percent": {"O 2p": 54, "C 2p": 38, "H 1s": 5, "the rest": 3}, "shares_of_the_lowest_empty_state_percent": {"C 2p": 53, "O 2p": 29, "H 1s": 11, "the rest": 7}}, "ground_state": {"method": "r²SCAN+rVV10", "program": "our DFT code", "energy_above_hull_meV_per_atom": 186, "magnetic_order": "none"}, "run_times": {"this_property": ["Our DFT code, r²SCAN+rVV10 single point with density of states (76 atoms, 36 k-points, 378-point k-mesh for the density of states): 4.4 min on 16 vCPUs (Intel Xeon)."]}}